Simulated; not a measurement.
{"formula": "BaCa2Pd9", "space_group": "R-3m", "property": "Bader charges", "method": {"name": "r²SCAN, with Bader's analysis of the density", "program": "our DFT code", "known_error": "In our tests on over 100 crystals, our DFT code's and VASP's mean charges of an element differed by 0.01 e in the median, and by about 0.3 e at most, in perchlorates, where our DFT code's match a calculation with all the electrons."}, "notes": ["Sites are numbered by element in the order of the structure's list, and are given only where an element's atoms differ by 0.05 e or more.", "A Bader charge is not an oxidation state: in a salt it's usually smaller, and in an alloy it also counts how the atoms share the space.", "Our own script averages the atoms' charges, and gives any maximum of the density on a bond between two like atoms of a non-metal or metalloid to those atoms.", "Electrons between the atoms, as in an electride, count as an atom's unless the density has a maximum there."], "structure": {"cell": {"a": 5.442, "c": 26.607}, "sites": [["Ba", "3a", 0, 0, 0], ["Ca", "6c", 0, 0, 0.1412], ["Pd", "3b", 0, 0, 0.5], ["Pd", "6c", 0, 0, 0.3325], ["Pd", "18h", 0.1654, 0.8346, 0.2476]], "relaxed_in": "r²SCAN", "starting_structure": "a calculated one from the Alexandria database"}, "values": {"mean_charges_e": {"Ba": 1.27, "Ca": 1.4, "Pd": -0.45}, "charges_of_unlike_sites_e": {"Pd1": -0.57, "Pd2": -0.28, "Pd3": -0.49}, "mean_basin_volumes_Å3": {"Ba": 23.1, "Ca": 13.5, "Pd": 19.7}}, "ground_state": {"method": "r²SCAN", "program": "our DFT code", "energy_above_hull_meV_per_atom": 0, "magnetic_order": "none"}, "run_times": {"this_property": ["Our DFT code, r²SCAN single point with Bader charges (12 atoms, 500 k-points): 46 s on 4 vCPUs (Intel Xeon)."]}}